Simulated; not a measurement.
{"formula": "Rh4SiB", "space_group": "C2/c", "property": "optical response and colour of a metal", "method": {"name": "r²SCAN", "program": "dft", "known_error": "In our tests on 21 metals, its reflectance near 633 nm missed the measured one by 4 percentage points in the median, but by 19 to 28 in copper, TiN and AuAl₂, and in an earlier test by 38 in VN."}, "notes": ["The spectrum is that of independent particles, without local fields or spin–orbit coupling. The free electrons' damping isn't calculated, but taken as 0.1 eV. The transitions between bands are smeared by 0.1 eV, and their lifetimes, which would smooth peaks and dips, are left out.", "A reflectance is a flat surface's at normal incidence, and the colour is that of its mirror reflection in daylight. They and ε are means over polarisations. The film is free-standing and has that mean ε, and the sunlight is AM1.5G. The sphere is far smaller than the wavelength, and a value for a range is a mean over photon energy.", "The lowest plasmon is taken as the first energy at which ε₁ rises through zero with an ε₂ under 2, or under 5 if that zero is sharp. The strongest peak of energy loss can lie far higher. Over 8 eV ε₁ often grazes zero, so the plasmon can be many eV wide, and another zero could have counted. Its energy hasn't been tested against measurement."], "structure": {"cell": {"a": 6.98, "b": 10.973, "c": 5.323, "beta": 129.28}, "sites": [["Rh", "8f", 0.1795, 0.2326, 0.1988], ["Rh", "8f", 0.2441, 0.02, 0.738], ["Si", "4e", 0, 0.6279, 0.25], ["B", "4e", 0, 0.0927, 0.25]], "relaxed_in": "r²SCAN", "starting_structure": "a calculated one from the Alexandria database"}, "values": {"unscreened_plasma_energy_of_free_electrons_eV": 4.14, "least_unscreened_plasma_energy_over_polarisations_eV": 3.88, "polarisation_of_plasmon_and_onset": "in the direction in which the crystal conducts best", "lowest_plasmon_eV": 20.33, "interband_onset_eV": null, "reflectance_percent": {"450 nm": 49, "550 nm": 59, "633 nm": 63, "650 nm": 63}, "permittivity_at_633_nm": {"ε1": -8.0, "ε2": 19}, "interband_ε2": {"0.5 eV": 97, "0.75 eV": 68, "1 eV": 46, "1.25 eV": 36, "1.5 eV": 28, "2 eV": 18, "3 eV": 11, "5 eV": 10}, "plasmonic_quality_−ε1/ε2_at_633_nm": 0.42, "colour_CIELAB": {"L*": 81, "a*": -1, "b*": 9, "C*": 9}, "sunlight_absorbed_by_an_opaque_piece_percent": 36, "daylight_through_a_10_nm_film_percent": 27, "width_of_hyperbolic_range_eV": 0.0, "absorption_of_a_small_sphere_in_water_um2_per_um3": {"400 to 700 nm": 19, "700 to 1350 nm": 4.2}, "mean_interband_ε2_from_800_to_2500_nm": 51}, "ground_state": {"method": "r²SCAN", "program": "dft", "energy_above_hull_meV_per_atom": 42, "magnetic_order": "none"}, "notes_on_the_results": {"notes": ["The free electrons' plasma energy is 4.14 eV (4.6 at 56° from a, 3.9 along b and 3.9 at 17° from c). The plasmon is given for light polarised in the direction in which the crystal conducts best. That polarisation's ε₁ first rises through zero at 3.30 eV, but with an ε₂ of 9.7 that is too damped to count as a plasmon. The lowest zero that is sharp, or has little loss, is the plasmon at 20.33 eV.", "For light polarised in the direction in which the crystal conducts best, the ε₂ of the transitions between bands is already over 1 at 0.3 eV, the lowest energy that is looked at, so no onset is given. A clear window, in which it stays under 1 just above the plasmon, is looked for only where the plasmon lies under 5 eV.", "At 633 nm, depending on the polarisation, the reflectance runs from 60 to 66%, a contrast of 6 points.", "The absorption of a small sphere of it in water has no strong, clear peak between 0.5 and 5 eV, but rises to 47 μm² per μm³ by 5 eV. The sphere's plasmon needs ε₁ near −3.5 and a small ε₂.", "From 3.21 eV to 3.82 eV, ε₁ is negative for one polarisation and positive for another, and that is the widest of several such stretches. But to count as hyperbolic it has to be larger in size than ε₂ in both, and no such range is 0.05 eV wide. Within that stretch it comes nearest at 3.33 eV, where ε is −0.89 + 11i at 24° from c and 0.71 + 8.4i at 15° from a."]}, "run_times": {"this_property": ["r²SCAN single point with independent-particle optics (12 atoms, 384 k-points, 168 bands, k·p interpolation between the k-points): 38 s on 16 vCPUs (AMD EPYC)."]}}